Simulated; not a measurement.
{"formula": "CoIrZn6", "space_group": "Pmm2", "property": "core-level shift in X-ray photoemission", "of": {"line": "Zn 2p", "reference": "zinc, in space group 194"}, "method": {"name": "r²SCAN without spin–orbit coupling, with a core electron lifted to the Fermi level on one atom in a supercell of 32 atoms, and the valence electrons relaxed (ΔSCF). Our own script subtracts the reference crystal's result", "program": "VASP 6.6.1", "known_error": "Our only tests on magnets were ten lines of Fe, Co, Ni, NiO, Co₃Sn₂S₂, CuBi₂O₄ and VN (to which r²SCAN gives moments), of which divalent Cu's lay 1.5 eV below the measured one, and the others from 0.7 below to 0.4 above, while in ionic oxides without moments most lines were about 1 eV too high."}, "notes": ["The sites of Zn are numbered as the structure lists them, and a value without a site is the mean over its atoms.", "A positive shift is a higher binding energy than the reference's. The initial-state part is from the level's depth in the ground state, and the screening part is positive where the hole is screened less well than in the reference. Satellites, vibrations and surfaces are left out.", "The level's depth is from the crystal's own cell, and the screening part from two runs of the supercell with the same settings, with the hole and without. There the hole's atom is a species of its own, and the others may have softer PAW files.", "The reference was calculated at its measured structure.", "The remaining notes are on the crystal's structure and ground state.", "r²SCAN puts the magnetic metals Cr, Fe and Co too low in energy beside many of their compounds, so one that has been made can seem unstable, most of all where that element is among its competing phases.", "r²SCAN can give a metal moments that are too large, or that the real one lacks, and can choose the wrong order."], "values": {"binding_energy_from_the_fermi_level_eV": 1021.56, "binding_energy_shift_eV": -0.24, "initial_state_part_eV": -0.24, "screening_part_eV": 0.01, "binding_energy_from_the_fermi_level_by_site_eV": {"Zn1": 1021.55, "Zn2": 1021.58, "Zn3": 1021.52, "Zn4": 1021.61}, "binding_energy_shift_by_site_eV": {"Zn1": -0.25, "Zn2": -0.22, "Zn3": -0.28, "Zn4": -0.19}, "initial_state_part_by_site_eV": {"Zn1": -0.27, "Zn2": -0.24, "Zn3": -0.28, "Zn4": -0.2}, "screening_part_by_site_eV": {"Zn1": 0.02, "Zn2": 0.02, "Zn3": 0.0, "Zn4": 0.01}, "counted_from": "the Fermi level", "reference_counted_from": "the Fermi level"}, "structure": {"cell": {"a": 4.252, "b": 5.218, "c": 4.765}, "sites": [["Co", "1a", 0, 0, 0], ["Ir", "1d", 0.5, 0.5, 0.3219], ["Zn", "1b", 0, 0.5, 0.0049], ["Zn", "1c", 0.5, 0, 0.2922], ["Zn", "2g", 0, 0.2421, 0.4995], ["Zn", "2h", 0.5, 0.2504, 0.8173]], "relaxed_in": "r²SCAN", "starting_structure": "a calculated one from the Open Quantum Materials Database"}, "ground_state": {"method": "r²SCAN", "program": "our DFT code", "energy_above_hull_meV_per_atom": 66, "magnetic_order": "antiferromagnetic"}, "notes_on_the_results": {"notes": ["The spins were started in the crystal's antiferromagnetic order. The reference, zinc, is calculated with no moments allowed, so any shift includes what the moments themselves do."]}, "run_times": {"this_property": ["VASP, r²SCAN ground state with its core levels, 2 runs: 24 s (2 atoms, 8,750 k-points) and 23 min (16 atoms, 448 k-points, spin-polarised) on 16 vCPUs (AMD EPYC).", "VASP, r²SCAN ΔSCF core-level binding energy from a ground state and a core-hole run, 5 runs (4×4×4 k-mesh): from 4.3 min (36 atoms) to 41 min (32 atoms, spin-polarised) on 16 vCPUs, summing to 2.5 h.", "Together these used 46 vCPU-hours.", "Its runs, timed or not, include those on its reference."]}}